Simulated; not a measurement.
{"formula": "AgAu5", "space_group": "Amm2", "property": "optical response and colour of a metal", "method": {"name": "r²SCAN", "program": "dft", "known_error": "In our tests on 21 metals, its reflectance near 633 nm missed the measured one by 4 percentage points in the median, but by 19 to 28 in copper, TiN and AuAl₂, and in an earlier test by 38 in VN."}, "notes": ["The spectrum is that of independent particles, without local fields or spin–orbit coupling. The free electrons' damping isn't calculated, but taken as 0.1 eV. The transitions between bands are smeared by 0.1 eV, and their lifetimes, which would smooth peaks and dips, are left out.", "A reflectance is a flat surface's at normal incidence, and the colour is that of its mirror reflection in daylight. They and ε are means over polarisations. The film is free-standing and has that mean ε, and the sunlight is AM1.5G. The sphere is far smaller than the wavelength, and a value for a range is a mean over photon energy.", "r²SCAN puts the filled d bands of Au too high, so any transitions from them begin too low, in a true metal by some tenths of an eV.", "The lowest plasmon is taken as the first energy at which ε₁ rises through zero with an ε₂ under 2, or under 5 if that zero is sharp. The strongest peak of energy loss can lie far higher. Over 8 eV ε₁ often grazes zero, so the plasmon can be many eV wide, and another zero could have counted. Its energy hasn't been tested against measurement."], "values": {"unscreened_plasma_energy_of_free_electrons_eV": 8.28, "least_unscreened_plasma_energy_over_polarisations_eV": 7.9, "polarisation_of_plasmon_and_onset": "none, as they are those of the mean ε", "lowest_plasmon_eV": 22.35, "interband_onset_eV": null, "reflectance_percent": {"450 nm": 49, "550 nm": 57, "633 nm": 86, "650 nm": 89}, "permittivity_at_633_nm": {"ε1": -11, "ε2": 3.1}, "interband_ε2": {"0.5 eV": 51, "0.75 eV": 11, "1 eV": 4.6, "1.25 eV": 2.7, "1.5 eV": 2.2, "2 eV": 2.4, "3 eV": 7.2, "5 eV": 4.4}, "plasmonic_quality_−ε1/ε2_at_633_nm": 3.5, "colour_CIELAB": {"L*": 83, "a*": 14, "b*": 13, "C*": 19}, "sunlight_absorbed_by_an_opaque_piece_percent": 20, "daylight_through_a_10_nm_film_percent": 53, "width_of_hyperbolic_range_eV": 0.0, "absorption_of_a_small_sphere_in_water_um2_per_um3": {"400 to 700 nm": 32, "700 to 1350 nm": 0.97}, "mean_interband_ε2_from_800_to_2500_nm": 9.3}, "structure": {"cell": {"a": 4.835, "b": 2.878, "c": 15.096}, "sites": [["Ag", "2a", 0, 0, 0], ["Au", "2a", 0, 0, 0.3341], ["Au", "2a", 0, 0, 0.6658], ["Au", "2b", 0.5, 0, 0.1103], ["Au", "2b", 0.5, 0, 0.4444], ["Au", "2b", 0.5, 0, 0.7777]], "relaxed_in": "r²SCAN", "starting_structure": "a calculated one from the Alexandria database"}, "ground_state": {"method": "r²SCAN", "program": "dft", "energy_above_hull_meV_per_atom": 14, "magnetic_order": "none"}, "notes_on_the_results": {"notes": ["The free electrons' plasma energy is 8.28 eV (8.2 along a, 8.7 along b and 7.9 along c). The mean ε₁ first rises through zero at 5.36 eV, but with an ε₂ of 4.0 that is too damped to count as a plasmon. With such a loss a zero counts only if its width is under a fifth of its energy, and this one's width is more than that energy. The lowest zero that is sharp, or has little loss, is the plasmon at 22.35 eV.", "Up to 8 eV, the mean ε₂ of the transitions between bands has a local peak of 7.3 at 2.8 eV. It is already over 1 at 0.3 eV, the lowest energy that is looked at, so no onset is given. A clear window, in which it stays under 1 just above the plasmon, is looked for only where the plasmon lies under 5 eV.", "At 633 nm, depending on the polarisation, it reflects 90% along a, 86% along b and 83% along c, a contrast of 7 points.", "Between 0.5 and 5 eV, a small sphere of it in water absorbs with its most prominent peak at 2.19 eV, where its cross-section for each volume is 42 μm² per μm³ and ε is −3.9 + 3.8i for the polarisation that absorbs most. By 5 eV that cross-section has risen further, to 81. The sphere's plasmon needs ε₁ near −3.5 and a small ε₂.", "From 5.21 eV to 5.58 eV, ε₁ is negative for one polarisation and positive for another. But to count as hyperbolic it has to be larger in size than ε₂ in both, and no such range is 0.05 eV wide. Within that stretch it comes nearest at 5.43 eV, where ε is −0.21 + 3.8i along a, 0.18 + 4.1i along b and 0.22 + 4.0i along c."]}, "run_times": {"this_property": ["r²SCAN single point with independent-particle optics (6 atoms, 540 k-points, 270-point k-mesh for the optics, 92 bands, k·p interpolation between the k-points): 2.5 min on 4 vCPUs (Intel Xeon)."]}}